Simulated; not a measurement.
{"formula": "C13H17BO3", "space_group": "P-1", "property": "refractive index and optical absorption", "method": {"name": "r²SCAN+rVV10 by independent particles, moved to HSE06's gap, without excitons, local fields, phonons or spin–orbit coupling", "program": "dft", "known_error": "In our tests on three crystals of molecules or rare-gas atoms the refractive index was 6 to 9% too high, partly because their relaxed cells are denser than the measured ones."}, "notes": ["Local fields, which are strong in a molecule or a molecular ion, would lower the index most along its bonds, and can halve the birefringence, though they hardly changed a carbonate's.", "The onsets rest on HSE06's gap, which is too narrow in such crystals, and leave out excitons, which lower a real edge and so take back much of that error, or reverse it. In our two tests, that gap lay 0.3 and 0.4 eV above the measured edge of absorption.", "Coordinates of k are in the reciprocal axes of the conventional cell.", "The remaining notes are on the crystal's structure and ground state.", "In a crystal of molecules, the gap in r²SCAN+rVV10 was typically 35 to 45% narrower than by G₀W₀ in our tests."], "caution": "Some of these results are doubtful; see the notes after them.", "structure": {"cell": {"a": 6.433, "b": 9.606, "c": 10.249, "alpha": 104.66, "beta": 95.54, "gamma": 90.3}, "sites": [["C", "2i", 0.0052, 0.1675, 0.469], ["C", "2i", 0.0134, 0.5316, 0.7038], ["C", "2i", 0.0598, 0.3575, 0.3499], ["C", "2i", 0.0754, 0.7187, 0.5925], ["C", "2i", 0.256, 0.0497, 0.8477], ["C", "2i", 0.2241, 0.4948, 0.701], ["C", "2i", 0.2861, 0.6842, 0.5899], ["C", "2i", 0.313, 0.2724, 0.0371], ["C", "2i", 0.3312, 0.2059, 0.8875], ["C", "2i", 0.2725, 0.73, 0.0434], ["C", "2i", 0.3581, 0.5725, 0.6435], ["C", "2i", 0.3821, 0.8886, 0.2725], ["C", "2i", 0.4472, 0.7682, 0.1576], ["H", "2i", 0.0922, 0.5274, 0.2515], ["H", "2i", 0.1144, 0.8955, 0.4976], ["H", "2i", 0.1003, 0.041, 0.8796], ["H", "2i", 0.1524, 0.2589, 0.0584], ["H", "2i", 0.2214, 0.3265, 0.3488], ["H", "2i", 0.1304, 0.7055, 0.0843], ["H", "2i", 0.2484, 0.0056, 0.7385], ["H", "2i", 0.2344, 0.8559, 0.3016], ["H", "2i", 0.3613, 0.9849, 0.8965], ["H", "2i", 0.2424, 0.8199, -0.0024], ["H", "2i", 0.3538, 0.3873, 0.066], ["H", "2i", 0.3085, 0.6369, 0.9641], ["H", "2i", 0.3907, 0.7435, 0.5445], ["H", "2i", 0.4149, 0.2202, 0.1008], ["H", "2i", 0.3568, 0.9881, 0.2411], ["H", "2i", 0.5201, 0.5425, 0.6407], ["H", "2i", 0.502, 0.0897, 0.6391], ["B", "2i", 0.313, 0.3751, 0.7659], ["O", "2i", 0.1898, 0.141, 0.4842], ["O", "2i", 0.1922, 0.284, 0.8118], ["O", "2i", 0.4772, 0.642, 0.2114]], "relaxed_in": "r²SCAN+rVV10", "starting_structure": "a measured one from the Crystallography Open Database"}, "values": {"refractive_index_at_long_wavelengths": 1.65, "electronic_permittivity": 2.73, "refractive_index_at_589_nm": 1.68, "refractive_index_at_589_nm_by_polarisation": {"at 43° from c": 1.5, "at 29° from a": 1.7, "at 37° from b": 1.83}, "birefringence_at_long_wavelengths": 0.289, "birefringence_at_589_nm": 0.331, "abbe_number": 28, "onset_of_direct_absorption_at_1_per_μm_eV": 4.23, "onset_above_band_gap_eV": 0.02, "onset_of_direct_absorption_at_10_per_μm_eV": 4.83, "direct_absorption_at_589_nm_per_μm": 0, "efficiency_of_an_ideal_solar_cell_0.5_μm_thick_by_direct_absorption_percent": 0.0}, "ground_state": {"method": "r²SCAN+rVV10", "program": "dft", "energy_above_hull_meV_per_atom": 165, "magnetic_order": "none"}, "notes_on_the_results": {"notes": ["Every transition is moved up by 1.26 eV, which makes the least direct gap 4.22 eV, as in HSE06. That is also its band gap, to within 0.02 eV.", "The transition across r²SCAN+rVV10's least direct gap, at the zone-boundary point k = (0, 0.5, 0), is weak: its Kane energy 2|p|²/m is 0.04 eV, as a mean over polarisations. The first transition at that point whose mean Kane energy is 1 eV or more lies 0.65 eV higher.", "Some polarisation reaches 1 per μm at 4.22 eV, but from 4.34 to 4.72 eV none does, and only at 4.96 eV do they all. The first polarisation lies at 29° from b and the last at 40° from c, 83° apart. In between, the strongest absorption falls back to 0.00 per μm, at 4.56 eV.", "Up to 11 eV, the mean ε₂, smoothed by 0.1 eV, has peaks of 3.9 at 4.9 eV, 3.1 at 5.3 eV, 3.8 at 6.7 eV and 0.77 at 7.5 eV.", "A weaker band lies below the main absorption, and the onset at 1 per μm may be either's.", "The remaining notes are on the crystal's structure and ground state.", "Its volume ends 8% smaller than in the measured structure from which it began. The calculation leaves out thermal and zero-point expansion."]}, "run_times": {"this_property": ["HSE06 single point (68 atoms, 16 k-points): 22 s on 32 vCPUs (AMD EPYC).", "r²SCAN+rVV10 single point with independent-particle optics (68 atoms, 36 k-points, 18-point k-mesh for the optics, 245 bands, k·p interpolation between the k-points): 49 s on 16 vCPUs (AMD EPYC).", "r²SCAN+rVV10 single point with independent-particle optics (68 atoms, 36 k-points, 1 k-point for the optics, 93 empty bands): 32 s on 16 vCPUs (AMD EPYC).", "Together these used 33 vCPU-minutes."]}}